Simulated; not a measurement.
{"formula": "La6In5Ge", "space_group": "Cmmm", "property": "electric field gradients and quadrupole couplings", "method": {"name": "r²SCAN", "program": "dft", "known_error": "In our tests on 74 crystals, 83 quadrupole couplings of various elements lay typically 10% from the measured ones, and within 25% four times in five, though small ones can be far off."}, "notes": ["The gradients are for atoms at rest. Vzz is the tensor's principal value of largest size. A coupling is the size of eQVzz/h, for the isotope's tabulated quadrupole moment Q (Stone, IAEA, INDC(NDS)-0833, 2021). A site's number counts its element's sites in the structure's order.", "Spin–orbit coupling is left out, which can move the gradients at and beside In. In our tests it moved some heavy elements' by next to nothing, and Bi's in Bi₂Se₃ by over half."], "caution": "Some of these results are doubtful; see the notes after them.", "structure": {"cell": {"a": 5.217, "b": 15.738, "c": 8.745}, "sites": [["La", "4k", 0, 0, 0.2661], ["La", "8n", 0, 0.3403, 0.2537], ["In", "2b", 0.5, 0, 0], ["In", "4i", 0, 0.1678, 0], ["In", "4j", 0, 0.1782, 0.5], ["Ge", "2c", 0.5, 0, 0.5]], "relaxed_in": "r²SCAN", "starting_structure": "a calculated one from the Alexandria database"}, "values": {"sites": {"La1": {"Vzz_1e21_V_per_m2": -5.31, "asymmetry": 0.46, "isotope": "139La", "quadrupole_coupling_size_MHz": 26.5, "highest_NQR_line_MHz": 5.55}, "La2": {"Vzz_1e21_V_per_m2": -5.52, "asymmetry": 0.19, "isotope": "139La", "quadrupole_coupling_size_MHz": 27.5, "highest_NQR_line_MHz": 5.87}, "In1": {"Vzz_1e21_V_per_m2": -13.3, "asymmetry": 0.34, "Vzz_axis": "along c", "isotope": "115In", "quadrupole_coupling_size_MHz": 249, "highest_NQR_line_MHz": 41.1}, "In2": {"Vzz_1e21_V_per_m2": -7.7, "asymmetry": 0.31, "Vzz_axis": "along c", "isotope": "115In", "quadrupole_coupling_size_MHz": 144, "highest_NQR_line_MHz": 23.8}, "In3": {"Vzz_1e21_V_per_m2": -9.47, "asymmetry": 0.01, "Vzz_axis": "along c", "isotope": "115In", "quadrupole_coupling_size_MHz": 177, "highest_NQR_line_MHz": 29.5}, "Ge": {"Vzz_1e21_V_per_m2": -6.89, "asymmetry": 0.06, "isotope": "73Ge", "quadrupole_coupling_size_MHz": 32.6, "highest_NQR_line_MHz": 5.44}}}, "ground_state": {"method": "r²SCAN", "program": "dft", "energy_above_hull_meV_per_atom": 71, "magnetic_order": "none"}, "notes_on_the_results": {"notes": ["By Löwdin's projections, In1's p orbital along the axis of Vzz holds 0.83 electrons, and the two across it 0.68 each on average; In2's p orbital along the axis of Vzz holds 0.78 electrons, and the two across it 0.68 each on average; In3's p orbital along the axis of Vzz holds 0.80 electrons, and the two across it 0.67 each on average. These counts move charge from anions to cations, so they compare only between sites with like neighbours, and to about 0.03 electron. In our tests an imbalance of under 0.2 electron followed the gradient poorly.", "At La1, La2 and Ge, a coarser mesh of k-points may change the gradient by up to a quarter, or by 0.04 × 10²¹ V/m² where it is small.", "The remaining notes are on the crystal's structure and ground state.", "The crystal's relaxation moved far from the starting structure."]}, "run_times": {"this_property": ["r²SCAN single point with electric field gradients, 2 runs (12 atoms): 13 s (240 k-points) and 21 s (480 k-points) on 16 vCPUs (AMD EPYC).", "r²SCAN single point (12 atoms, 240 k-points): 21 s on 16 vCPUs (AMD EPYC).", "Together these used 15 vCPU-minutes."]}}